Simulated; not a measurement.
{"formula": "Ba2Si5N8", "space_group": "Pmn2_1", "property": "point defect", "of": {"defect": "S on N's site", "site": ["N", "2a", 0, 0.8014, 0.8386]}, "method": {"name": "HSE06 supercell at one k-point, with the atoms held where r²SCAN left them after a search in PBEsol, and corrected for its size", "program": "VASP 6.6.1, with our DFT code for the band gap and the permittivities, and pydefect 0.10.1 for the correction"}, "notes": ["Only the nearest neighbours are listed, so longer bonds may be left out.", "The remaining notes are on the crystal's structure and ground state.", "The gap in r²SCAN is typically 20 to 30% too narrow, by our tests."], "caution": "Some of these results are doubtful; see the notes after them.", "values": {"host_band_gap_eV": 4.13, "stable_charges": [1, 0], "further_charges_may_be_stable": true, "transition_levels": [{"charges": "+1/0", "above_valence_band_eV": null, "below_conduction_band_eV": null}]}, "structure": {"cell": {"a": 5.784, "b": 6.968, "c": 9.387}, "sites": [["Ba", "2a", 0, 0.1201, 0], ["Ba", "2a", 0, 0.1442, 0.3676], ["Si", "2a", 0, 0.5804, 0.9072], ["Si", "2a", 0, 0.6001, 0.4712], ["Si", "2a", 0, 0.9475, 0.6903], ["Si", "4b", 0.2493, 0.6639, 0.1887], ["N", "2a", 0, 0.4235, 0.6031], ["N", "2a", 0, 0.5818, 0.0973], ["N", "2a", 0, 0.8014, 0.8386], ["N", "2a", 0, 0.8242, 0.5327], ["N", "4b", 0.2383, 0.0947, 0.6982], ["N", "4b", 0.2469, 0.554, 0.3611]], "relaxed_in": "r²SCAN", "starting_structure": "a calculated one from the Materials Project"}, "ground_state": {"method": "r²SCAN", "program": "our DFT code", "energy_above_hull_meV_per_atom": 0, "magnetic_order": "none"}, "notes_on_the_results": {"notes": ["Charges from +1 to −1 were calculated, in a supercell of 120 atoms whose images lie 11.7 Å apart. There, at one mean-value k-point, away from Γ, VASP relaxed twelve defect structures with PBEsol, and then, with r²SCAN, the best at each charge that the defect held. A relaxation stops, often at its first step in the second functional, once it is predicted to gain under 4 meV more in the first or 8 meV in the second, and that gain is counted. One that runs out of steps may have up to 50 meV left. The size correction (after Kumagai and Oba) uses a static permittivity of 10.2 to 12.2 by axis. Of three sites it is on the one that is lowest at a charge of +1, by 0.46 and 1.56 eV in PBEsol. Its other charges were started only there, and on another site its levels may differ. Of the six sites that N has, only three were calculated.", "VASP then ran HSE06 on two of the defect's structures and on the perfect cell, with the atoms held. Those are the states that were stable in r²SCAN or might become so, and the hybrid hasn't tested any other charge. The valence-band top is the perfect cell's highest level, moved by r²SCAN's step from its k-point to the true top, and the gap of 4.1 eV is HSE06's by our DFT code.", "A carrier is widely spread in the hybrid. In so small a cell its exchange with itself and the size correction then make its level too deep, so that isn't settled.", "As the Fermi level rises through the gap, the defect's charge goes from +1 to 0. (+1/0) isn't settled, and came out 4.11 eV above the valence-band top and 0.02 eV below the conduction-band bottom. No negative state was found to be stable in the gap (but no starting structure put a second electron into the first one's distortion).", "Counting from the valence-band top, the study from r²SCAN's energies, in the same gap, has (+1/0) at 3.95 eV. That study's energy at a charge of 0 isn't plain r²SCAN's, whose self-interaction tends to spread a carrier. The trapped electron's energy is taken from its orbital, as calculated in the same structure without that carrier. Not all of that study's levels are settled.", "At a charge of +1, it has 2 Si at 2.06 to 2.15 Å and 1 Ba at 2.86 Å, where N had 2 Si at 1.67 to 1.73 Å and 1 Ba at 2.69 Å. At a charge of 0, with one unpaired electron and 37% of the atoms' spin on one Ba, it has 2 Si at 2.04 to 2.16 Å and 2 Ba at 2.88 to 2.97 Å, where N had 2 Si at 1.67 to 1.73 Å and 2 Ba at 2.69 to 2.93 Å, and lies 0.3 Å off the site.", "At a charge of 0, HSE06 leaves a force of 2.2 eV/Å, net of any in the perfect cell, on an atom, so that state might gain up to some tenths of an eV by relaxing. At a charge of 0 a carrier has a wide orbital, which in so small a cell gains up to 0.09 eV too much by exchange with itself, so it may be bound that much less.", "At a charge of −1 the extra electrons spread widely from each of the search's usual starting structures that settled in PBEsol, whose conduction band lies too low. So four distorted starting structures were relaxed again at a k-point where that band lies 0.20 eV higher. None gave a settled structure with those electrons localised in the gap. A DX centre isn't ruled out.", "HSE06 often makes so wide a gap too narrow, by a few tenths of an eV or, in the widest, by over 2 eV, so levels may lie further from one edge or both than is given, and one just inside the true gap may be missed."], "on_the_method": {"known_error": "Twenty donors' levels were 0.13 eV from measured ones on average, but the eight deeper than 0.1 eV were 0.3 off and the worst 1.2."}}, "run_times": {"this_property": ["Our DFT code, r²SCAN single point (30 atoms, 24 k-points): 14 s on 4 vCPUs (AMD EPYC).", "Our DFT code, HSE06 single point with band energies (30 atoms, 18 k-points, bands at 2 k-points): 1.9 min on 16 vCPUs (AMD EPYC).", "Our DFT code, r²SCAN single point with band energies (30 atoms, 75 k-points, bands at 4 k-points): 9 s on 16 vCPUs (AMD EPYC).", "Our DFT code, r²SCAN DFPT Γ-point phonons, permittivity and Born charges with their ground state (30 atoms, 24 k-points, further k-points of its own for the field's response): 82 s on 16 vCPUs (AMD EPYC).", "pydefect, finite-size charge corrections, 15 runs: 2 to 5 s each on 4 vCPUs, summing to 43 s.", "Its runs, timed or not, include those on the perfect crystal, and the semilocal search for the defect's structures."]}}